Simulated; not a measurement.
{"material": "amorphous SiO₂/largely crystalline HfO₂ with an oxide layer of 50% La and 50% Th", "family": "dipole layers between amorphous silica and largely crystalline hafnia", "design": {"dopant": "Th", "codopant": "La", "share": 50}, "added_cations_1e14_per_cm2": {"La": 3.63, "Th": 3.63}, "method": "Learned potentials made this structure. NEP89 quenched the two films, and PET-MAD relaxed them, and then, with every mass set to 25 u, melted the middle of the stack at 5000 K, held it at 3200 K for 4.5 ps, cooled it to 1400 K in 9 ps and then to 100 K, and relaxed it. r²SCAN at 500 eV (PAW, Γ point, dipole correction) then relaxed it for up to 12 steps, towards 0.12 eV/Å. Atoms tagged 0 stayed where the potentials put them, and those tagged 2 moved as one body. The undoped stacks' and crystalline oxides' values were calculated beforehand in the DFT code, with the same PAW files. A threshold shift is the vacuum step of a blank, which is the same stack with a layer of HfO₂, less this stack's.", "check_against_measurements": "This method missed its check: for six elements, differences between mean shifts were 0.32 V off, where 0.25 was allowed and predicting no change gives 0.44. That supports a large change's direction, and not its size. The other quantities are unchecked. No measured shift was compared for Th.", "limits": "There is no silicon channel, gate metal or fixed charge, and the layer was put at the interface by hand. The potentials have no explicit long-range electrostatics. PET-MAD's energies favour large dipoles more than r²SCAN's do, so it probably exaggerates differences between layers. The slab's free faces can set its gap. The melt's height is fixed by an assumed volume for each oxide, which the added thickness mostly repeats.", "note": "This is one small glass. Its step scatters from glass to glass by 0.6 to 1.2 V, depending on the layer, so only the mean of many is a prediction. A state's shares are as the DFT code divides it among the atoms, and another division would give other shares.", "zero_of_the_shifts": "The blank only adds HfO₂ to HfO₂, which should shift nothing, yet its vacuum step lies 0.26 ± 0.05 V from that of the stack with no layer, for an unknown cause. So the zero of these shifts is unsure by about that much, and those from the blank were mostly more negative than the measured ones.", "threshold_shift_of_all_cells_V": {"mean": -0.472, "standard_error": 0.069, "cells": 128, "mean_from_the_stack_with_no_layer": -0.207}, "r2SCAN": {"vacuum_step_hafnia_less_silica_eV": -0.844, "slab_gap_eV": 4.087, "highest_filled_state_shares": {"Si": 0.0, "O": 0.86, "Hf": 0.02, "Th": 0.11, "La": 0.01}, "lowest_empty_state_shares": {"Si": 0.0, "O": 0.42, "Hf": 0.57, "Th": 0.0, "La": 0.01}, "threshold_shift_V": -0.629, "largest_force_left_eV_per_angstrom": 0.09, "dopants": {"La": {"effective_coordination_number": 4.61, "oxygen_bond_angstrom": 2.378, "share_of_its_oxygens_on_Si": 0.56, "share_of_its_oxygens_on_Hf": 0.25}, "Th": {"effective_coordination_number": 5.65, "oxygen_bond_angstrom": 2.336, "share_of_its_oxygens_on_Si": 0.35, "share_of_its_oxygens_on_Hf": 0.35}}, "Si_O_Si_bridges": 42, "oxygens_on_one_Si": 12, "O_O_bonds": 0}, "structure_from_the_learned_potentials": {"cell_angstrom": [10.5, 10.5, 30.0], "elements": "Si Si O O O O O Si O O Si O O O Si O O O Si O O Si Si O O O O Si O O O O Si O Si O Si O Si O O O O O Si O Si Si Si O O Si Si O O O O O O Si O O O O O Si O Si Si O Si O O O O Hf O Hf Hf Hf O O O O O O Hf Hf Hf O O O Hf Hf Hf O O O O O Hf O O O O Hf Hf O O Hf O Hf O O O Hf Hf O O O Hf Hf O O Hf O Hf Hf O Hf O Hf O O O O O O O O O O O O O O Th O O La O La O O O O Th O La O O O Th Th La O", "tags": "0001110101000000110010010001101100011110110111111000000001011011000101102221221221121121121221121121222211112222121212121211112221221111111122221111111111111111111111", "positions_angstrom": [[7.484, 8.54, 6.337], [7.099, 0.85, 6.326], [1.597, 6.34, 5.995], [5.44, 5.193, 12.305], [4.765, 6.458, 14.702], [8.005, 9.042, 11.367], [4.735, 9.194, 9.004], [1.263, 2.292, 15.889], [6.748, 2.186, 5.459], [8.246, 1.215, 11.473], [2.865, 2.581, 6.462], [6.34, 3.605, 7.57], [8.898, 7.745, 6.384], [1.711, 3.65, 6.025], [1.023, 4.974, 6.636], [5.766, 0.5, 7.225], [2.264, 5.239, 12.852], [6.063, 2.685, 11.874], [5.43, 6.338, 6.1], [4.28, 2.982, 5.822], [10.404, 2.881, 11.631], [6.027, 9.98, 8.476], [9.657, 0.68, 8.156], [8.173, 3.895, 12.042], [5.428, 6.012, 7.716], [2.886, 7.628, 7.952], [1.308, 4.886, 8.238], [5.417, 5.149, 13.979], [1.348, 6.34, 10.564], [9.919, 5.189, 6.444], [6.675, 0.226, 9.734], [7.595, 8.637, 14.717], [6.574, 5.019, 8.352], [10.076, 2.051, 8.95], [5.82, 3.424, 6.029], [1.815, 3.042, 10.21], [8.056, 10.387, 10.53], [0.972, 0.634, 10.715], [9.616, 4.304, 11.498], [6.456, 7.503, 5.671], [3.53, 1.129, 10.323], [9.802, 4.834, 9.972], [7.07, 8.876, 7.885], [1.497, 3.541, 14.847], [5.63, 4.09, 11.134], [6.518, 4.752, 9.94], [7.6, 2.37, 12.426], [2.475, 0.058, 11.033], [1.193, 6.224, 12.205], [3.097, 2.569, 8.061], [2.08, 8.963, 5.865], [1.762, 10.338, 6.696], [2.645, 7.499, 6.347], [8.332, 1.097, 7.345], [2.472, 10.2, 8.14], [7.482, 9.965, 5.525], [10.321, 6.966, 8.395], [2.606, 9.06, 10.4], [4.007, 6.961, 5.658], [0.49, 5.781, 9.325], [2.087, 1.126, 15.078], [2.395, 1.121, 5.941], [9.232, 10.208, 9.379], [4.249, 3.657, 10.355], [0.201, 0.15, 7.025], [9.241, 6.435, 7.274], [7.943, 5.784, 7.965], [0.479, 2.115, 10.31], [3.154, 8.936, 8.873], [0.962, 7.665, 12.896], [3.263, 2.59, 9.647], [5.884, 4.93, 5.373], [5.531, 4.216, 22.611], [5.534, 7.716, 22.604], [8.059, 0.722, 22.805], [2.688, 9.479, 19.434], [8.056, 7.72, 22.802], [4.275, 0.716, 24.188], [5.283, 0.729, 20.502], [9.524, 4.218, 24.2], [2.805, 7.713, 22.795], [4.133, 9.449, 20.823], [4.128, 2.42, 20.669], [0.284, 0.729, 22.607], [1.918, 7.82, 15.67], [3.875, 0.607, 18.889], [4.276, 4.214, 24.193], [7.855, 2.446, 19.103], [7.875, 9.545, 19.177], [5.565, 2.468, 24.568], [7.835, 2.082, 13.987], [0.28, 4.216, 22.617], [9.525, 7.719, 24.189], [7.883, 5.924, 19.233], [10.348, 4.198, 20.554], [3.125, 2.462, 24.623], [4.174, 6.005, 20.715], [1.283, 7.904, 18.992], [0.316, 9.471, 24.551], [9.148, 7.708, 18.914], [1.693, 9.467, 23.084], [0.283, 7.715, 22.606], [2.809, 0.719, 22.797], [3.126, 9.464, 24.609], [6.589, 4.256, 19.016], [10.438, 0.733, 20.447], [5.188, 4.197, 20.48], [6.616, 0.74, 19.029], [8.375, 5.974, 24.621], [9.528, 0.72, 24.191], [5.536, 0.726, 22.609], [1.689, 2.466, 23.097], [9.302, 2.471, 20.714], [5.564, 9.467, 24.555], [1.407, 9.422, 21.02], [6.941, 5.968, 23.093], [2.696, 2.28, 19.116], [8.056, 4.219, 22.814], [3.836, 7.781, 18.863], [3.126, 5.969, 24.619], [5.298, 7.707, 20.489], [6.943, 9.471, 23.092], [1.362, 2.678, 20.671], [1.371, 5.843, 20.762], [10.445, 7.761, 20.541], [6.636, 2.482, 20.925], [4.274, 7.713, 24.183], [1.688, 5.963, 23.096], [8.378, 9.47, 24.62], [2.689, 6.095, 19.223], [0.315, 5.971, 24.567], [6.941, 2.47, 23.099], [3.55, 4.23, 19.017], [1.388, 0.58, 19.083], [10.373, 9.424, 16.21], [8.015, 6.064, 17.118], [6.666, 6.0, 20.953], [6.664, 9.433, 20.906], [9.332, 5.98, 20.754], [1.68, 5.737, 17.532], [8.377, 2.469, 24.627], [5.564, 5.968, 24.56], [0.317, 2.466, 24.57], [2.805, 4.215, 22.811], [2.693, 0.152, 12.612], [9.835, 9.941, 13.724], [8.605, 4.1, 15.789], [7.775, 2.519, 17.042], [10.16, 5.529, 12.41], [2.822, 2.75, 13.196], [4.386, 3.918, 14.334], [2.558, 5.61, 15.306], [10.162, 2.026, 15.892], [6.934, 5.076, 14.57], [9.245, 4.249, 18.826], [9.375, 9.486, 20.701], [10.498, 7.285, 16.984], [9.113, 0.726, 18.873], [6.431, 7.57, 16.316], [7.606, 9.47, 17.169], [1.928, 2.65, 17.305], [6.584, 7.645, 18.914], [8.608, 0.228, 15.575], [1.41, 9.529, 14.371], [8.854, 7.92, 13.026], [10.141, 5.72, 15.436]]}, "structure_after_r2SCAN": {"cell_angstrom": [10.5, 10.5, 30.0], "elements": "Si Si O O O O O Si O O Si O O O Si O O O Si O O Si Si O O O O Si O O O O Si O Si O Si O Si O O O O O Si O Si Si Si O O Si Si O O O O O O Si O O O O O Si O Si Si O Si O O O O Hf O Hf Hf Hf O O O O O O Hf Hf Hf O O O Hf Hf Hf O O O O O Hf O O O O Hf Hf O O Hf O Hf O O O Hf Hf O O O Hf Hf O O Hf O Hf Hf O Hf O Hf O O O O O O O O O O O O O O Th O O La O La O O O O Th O La O O O Th Th La O", "tags": "0001110101000000110010010001101100011110110111111000000001011011000101102221221221121121121221121121222211112222121212121211112221221111111122221111111111111111111111", "positions_angstrom": [[7.484, 8.54, 6.337], [7.099, 0.85, 6.326], [1.597, 6.34, 5.995], [5.311, 5.165, 12.286], [4.551, 6.391, 14.701], [7.919, 9.019, 11.29], [4.735, 9.194, 9.004], [1.043, 2.309, 15.765], [6.748, 2.186, 5.459], [8.262, 1.215, 11.425], [2.865, 2.581, 6.462], [6.34, 3.605, 7.57], [8.898, 7.745, 6.384], [1.711, 3.65, 6.025], [1.023, 4.974, 6.636], [5.766, 0.5, 7.225], [2.198, 5.294, 12.866], [6.046, 2.672, 11.78], [5.43, 6.338, 6.1], [4.28, 2.982, 5.822], [10.406, 2.881, 11.633], [6.027, 9.98, 8.476], [9.657, 0.68, 8.156], [8.16, 3.875, 12.018], [5.428, 6.012, 7.716], [2.886, 7.628, 7.952], [1.308, 4.886, 8.238], [5.22, 5.098, 13.956], [1.351, 6.33, 10.537], [9.919, 5.189, 6.444], [6.675, 0.261, 9.704], [7.525, 8.569, 14.633], [6.574, 5.019, 8.352], [10.076, 2.051, 8.95], [5.82, 3.424, 6.029], [1.806, 3.029, 10.212], [8.045, 10.381, 10.499], [0.97, 0.625, 10.715], [9.598, 4.294, 11.473], [6.456, 7.503, 5.671], [3.518, 1.124, 10.33], [9.787, 4.808, 9.94], [7.07, 8.876, 7.885], [1.228, 3.52, 14.669], [5.582, 4.094, 11.109], [6.496, 4.779, 9.942], [7.558, 2.353, 12.36], [2.473, 0.044, 11.037], [1.145, 6.254, 12.171], [3.097, 2.569, 8.061], [2.08, 8.963, 5.865], [1.762, 10.338, 6.696], [2.645, 7.499, 6.347], [8.332, 1.097, 7.345], [2.472, 10.2, 8.14], [7.482, 9.965, 5.525], [10.321, 6.966, 8.395], [2.603, 9.052, 10.395], [4.007, 6.961, 5.658], [0.478, 5.769, 9.318], [1.886, 1.129, 15.016], [2.395, 1.121, 5.941], [9.234, 10.193, 9.362], [4.222, 3.671, 10.307], [0.201, 0.15, 7.025], [9.241, 6.435, 7.274], [7.943, 5.784, 7.965], [0.471, 2.104, 10.312], [3.154, 8.936, 8.873], [0.863, 7.714, 12.789], [3.252, 2.58, 9.644], [5.884, 4.93, 5.373], [5.14, 4.251, 22.472], [5.142, 7.752, 22.466], [7.667, 0.758, 22.667], [2.337, 9.521, 19.3], [7.664, 7.756, 22.664], [3.883, 0.751, 24.05], [4.921, 0.761, 20.362], [9.133, 4.254, 24.062], [2.413, 7.748, 22.657], [3.761, 9.487, 20.692], [3.765, 2.451, 20.537], [-0.107, 0.764, 22.468], [1.698, 7.747, 15.612], [3.532, 0.641, 18.748], [3.885, 4.25, 24.055], [7.5, 2.463, 18.967], [7.528, 9.576, 19.049], [5.173, 2.504, 24.43], [7.71, 2.037, 13.918], [-0.111, 4.252, 22.479], [9.133, 7.755, 24.05], [7.533, 5.949, 19.107], [9.986, 4.222, 20.415], [2.734, 2.497, 24.484], [3.806, 6.048, 20.624], [0.932, 7.934, 18.882], [-0.075, 9.506, 24.413], [8.789, 7.744, 18.804], [1.302, 9.502, 22.945], [-0.109, 7.75, 22.468], [2.417, 0.755, 22.659], [2.734, 9.5, 24.471], [6.247, 4.278, 18.883], [10.087, 0.77, 20.302], [4.834, 4.234, 20.346], [6.268, 0.77, 18.902], [7.984, 6.01, 24.483], [9.137, 0.756, 24.053], [5.144, 0.762, 22.47], [1.297, 2.502, 22.958], [8.934, 2.503, 20.578], [5.173, 9.503, 24.417], [1.032, 9.479, 20.874], [6.549, 6.004, 22.955], [2.366, 2.32, 18.991], [7.665, 4.255, 22.676], [3.478, 7.81, 18.748], [2.735, 6.004, 24.481], [4.937, 7.738, 20.34], [6.552, 9.506, 22.954], [0.999, 2.72, 20.525], [0.996, 5.89, 20.662], [10.077, 7.8, 20.412], [6.26, 2.516, 20.793], [3.882, 7.749, 24.045], [1.297, 5.999, 22.958], [7.986, 9.505, 24.482], [2.335, 6.133, 19.148], [-0.076, 6.006, 24.429], [6.549, 2.506, 22.96], [3.228, 4.287, 18.908], [1.045, 0.641, 18.935], [10.235, 9.48, 16.146], [7.76, 6.058, 17.008], [6.296, 6.037, 20.81], [6.291, 9.45, 20.759], [8.962, 5.995, 20.623], [1.273, 5.718, 17.498], [7.985, 2.504, 24.489], [5.173, 6.003, 24.422], [-0.075, 2.501, 24.432], [2.414, 4.251, 22.672], [2.676, 0.126, 12.614], [9.742, 9.92, 13.647], [8.404, 4.103, 15.774], [7.488, 2.498, 16.922], [10.118, 5.547, 12.35], [2.661, 2.747, 13.101], [4.219, 3.847, 14.296], [2.324, 5.518, 15.354], [9.95, 2.048, 15.846], [6.737, 5.034, 14.525], [8.91, 4.261, 18.671], [9.007, 9.529, 20.579], [10.198, 7.328, 16.874], [8.775, 0.744, 18.736], [6.214, 7.553, 16.166], [7.311, 9.506, 17.036], [1.731, 2.765, 17.141], [6.225, 7.646, 18.747], [8.452, 0.215, 15.487], [1.297, 9.506, 14.317], [8.781, 7.864, 12.946], [9.886, 5.799, 15.294]]}, "run_times": ["melt and quench of 2 cells with the learned potential PET-MAD, 64 runs (166 atoms): 2,621 to 6,286 s each on 4 vCPUs (AMD EPYC, Intel Xeon).", "r²SCAN relaxation, 128 runs (166 atoms): 142 to 2,035 s each on 16 vCPUs (AMD EPYC, Intel Xeon).", "HSE06 single point, 4 runs (166 atoms): 445 to 639 s each on 16 vCPUs (AMD EPYC)."]}